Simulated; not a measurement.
{"formula": "Ca2TiIrO6", "space_group": "P2_1/c", "property": "magnetic ground state among collinear orders", "method": {"name": "r²SCAN", "program": "The DFT code, and the DFT code for spin–orbit coupling, in r²SCAN's locally collinear form", "known_error": "On oxides and halides that come out as metals without a U in our tests, it told rightly whether a magnet has a net moment or is an antiferromagnet in 25 of 44, and gave moments to 32 of 38 that have no magnetic order. Its competing phases and elements may have used one too. Put on one zero, their energies agreed within 0.13 meV per atom in nine of ten, but about one magnetic run in fifty ended in another state."}, "notes": ["The moments are spins alone, and a site's is that within a sphere whose radius is about 0.4 of its atom's shortest bond. That holds only a third to three quarters of a 4d or 5d ion's spin.", "A label such as O1 counts that element's sites, in the structure's order.", "The values with spin–orbit coupling rest on a further run, with no atom moved and the spins started along c. All the others leave it out.", "The ground state's two gaps alone don't show whether spin–orbit coupling has inverted the bands.", "Without a U, r²SCAN can turn an insulating oxide or halide with moments into a metal.", "The magnetic orders were compared without spin–orbit coupling, which is strong on Ir, and can change which is lowest.", "r²SCAN can give a metal moments that are too large, or that the real one lacks, and can choose the wrong order."], "caution": "Some of these results are doubtful; see the notes after them.", "structure": {"cell": {"a": 5.37, "b": 5.498, "c": 9.342, "beta": 124.99}, "sites": [["Ca", "4e", 0.2616, 0.0495, 0.7503], ["Ti", "2a", 0, 0, 0], ["Ir", "2d", 0.5, 0, 0.5], ["O", "4e", 0.1644, 0.0215, 0.2472], ["O", "4e", 0.2456, 0.7104, 0.0442], ["O", "4e", 0.3359, 0.2038, 0.0424]], "relaxed_in": "r²SCAN", "starting_structure": "a calculated one from the Materials Project"}, "values": {"magnetic_order": "ferromagnetic", "kind_of_order_is_decided_in_this_method": true, "net_moment_μB_per_formula_unit": 1.0, "magnetisation_T": 0.1, "site_moments_μB": {"Ti": -0.03, "Ir": 0.44, "O1": 0.07, "O2": 0.06, "O3": 0.07}, "spin_polarisation_at_fermi_level_percent": -100, "whole_band_gap_of_the_insulating_spin_eV": 1.74, "with_spin_orbit": {"sizes_of_spin_moments_μB": {"Ir": 0.1}, "net_spin_moment_μB_per_formula_unit": 0.03}, "without_it_on_the_same_k_points": {"sizes_of_spin_moments_μB": {"Ir": 0.44}, "net_spin_moment_μB_per_formula_unit": 1.0}, "list_of_orders": [{"order": "parallel spins", "energy_meV_per_magnetic_atom": 0}, {"order": "spins opposed in half of the Ir–Ir pairs at 5.37 Å, 1/4 at 5.42 Å and none at 5.50 Å", "energy_meV_per_magnetic_atom": 13.5}, {"order": "spins opposed in all of the Ir–Ir pairs at 5.37 Å, half at 5.42 Å and none at 5.50 Å", "energy_meV_per_magnetic_atom": 17.0}, {"order": "spins opposed in none of the Ir–Ir pairs at 5.37 Å, half at 5.42 Å and none at 5.50 Å", "energy_meV_per_magnetic_atom": 21}]}, "ground_state": {"method": "r²SCAN", "program": "The DFT code, and the DFT code for spin–orbit coupling, in r²SCAN's locally collinear form", "energy_above_hull_meV_per_atom": 23}, "notes_on_the_results": {"notes": ["By their coarse meshes of k-points, the list's energies can be several meV off.", "The polarisation is averaged over about 0.1 eV, and is negative since it favours the minority spin.", "This is the lowest state found from 12 collinear starts. The list's distances and energies, per Ir, are from rougher runs with fewer k-points, on the structure relaxed from parallel spins. With the two compared states relaxed and with the full k-points, the best other state lies 11.1 meV per Ir higher. The list leaves out further states, from +23 up.", "It is a half-metal, with its gap in the majority spin.", "The run with the coupling has a gap of 0.08 eV, and the ground state has none without it, where one under 0.05 eV counts as none. The run with the coupling was started afresh, and also from larger moments. The starts ended within 0.1 meV per atom of each other, and the first is given. With the coupling, single spins ended up to 86° from their starting order and axis, so its changes include that.", "With spin–orbit coupling, Ir's spin density can point many ways within each atom, and r²SCAN has no unique form for that. The run with it takes the locally collinear form, which follows the spin's direction at each point. The gap and Ir's spin can depend strongly on that choice, and on the code. The projected form, which is the DFT code's default and takes only the spin along one axis, tends to give narrower gaps, and the multicollinear form wider ones. None is known to be the most accurate.", "The integral of the spin density's size, whatever its direction, is 0.85 μB per formula unit with the coupling and 1.15 without it."]}}